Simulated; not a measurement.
{"step": "SiH4* → SiH3* + H*", "covered_by": "Me-amd*, 5 in the cell, or 3.2 a nm²", "abbreviations": {"Me-amd": "N,N'-dimethylacetamidinate, C4H9N2"}, "face": "CoSi(100)", "about": "Part of a network of reactions for the thermal atomic layer deposition of CoSi on itself. The slab was cut from the crystal at rev-vdW-DF2's lattice (a = 4.419 Å), and is 7.5 Å thick, with its lowest 50% of atoms held and Co and Si outermost. In rev-vdW-DF2 it had the lowest surface energy, by only 1 to 3%, of 29 endings of 6 low-index faces that aren't polar, each in its smallest cell, at chemical potentials midway between those of the film's equilibria with its two neighbouring solids. In rev-vdW-DF2's tests of this slab with Cl, CO and an adatom, a finer k-mesh than the energies' moved an energy of adsorption by up to 0.008 eV (0.5%), a wider cell (where the site was the same) by 0.005 eV (0.3%), and more held layers by 0.01 eV (0.7%), where the percentages are of those energies' mean size. The clean slab has no moment in rev-vdW-DF2, but r²SCAN+rVV10 has a magnetic state that is 20 meV an atom lower, which isn't used.", "method": "Plane-wave PAW DFT in our DFT code. rev-vdW-DF2 made the structures and vibrations, from starts that learned potentials proposed, and r²SCAN+rVV10, optB88-vdW and RPBE are single points on those structures. optB88-vdW is close kin to rev-vdW-DF2, so their agreement shows little. RPBE has no dispersion, so it binds large fragments too weakly, to the slab and to each other. A star marks what is adsorbed. Energies are electronic, with no zero-point energy unless they say so. PET-MAD ran with D3 dispersion. The slab is Co64Si64, with its lowest 64 atoms held, in a cell of 1.56 nm² by 25 Å, with a dipole correction. Its k-mesh is 2×2 shifted for structures and 2×2 shifted for energies, which are extrapolated from a Gaussian smearing of 0.2 eV. Each energy had a search for lower electronic states. rev-vdW-DF2's also tested for a magnet, and the other methods have spin only where it found one. In a bond or a structure the slab's atoms are marked (s) and the layer's (l), and z is from the slab's highest atom under the layer alone. Atoms count as bonded within 1.22 times the sum of their covalent radii plus 0.1 Å, and hollows of different stacking aren't told apart. Wavenumbers are with the slab held still, so by the reduced mass the stretch of a bond to one of its atoms is too low, by up to about half where that atom is much the lighter. The layer is held still too, so the stretch of a heavy atom's bond to one of its light atoms can be several times too low. The layer's copies are spectators, and whatever the equation names is added to them. Every structure has that same count, which stay whole on the slab but are arranged anew, and its energy is taken against the layer alone, as its own search arranged it, which needn't be the lowest way. What is added can squeeze the spectators into the rest of a small cell, which can cost more than on a wide face at this coverage. Only a metal atom that is added, bare or in a complex, may bond to spectators, and not if one of its ligands is their like. Any other bond to one counts as another species, and so as another step. Whether such a layer would form, or last at a process's temperature, isn't tested here. Each reactant and product is at its lowest found, in a cell of its own with the whole layer. But SiH4* was sought by landing the free molecule, so a lower form may lie behind a barrier. A path may pass through such a form, and the values still count from the given one.", "the_layer_alone_in_rev-vdW-DF2": {"copies_by_their_bonds": {"N to 1 Co; N to 1 Si": 5}}, "search": "The learned potential PET-MAD began 18 scans and 40 guesses with the bonds half made, tried tops in 80 further arrangements of the spectators, and refined the lowest. DFT tried 2 of its lowest paths, and a lower one may exist. Moves between sites, of the spectators too, are taken to be faster than the step.", "known_errors": ["Against 15 barriers of small molecules on Ru, Rh, Ir and NiAl, derived from measurements (three are those of functionals that match molecular beams, one of them RPBE), the mean absolute error was 0.41 eV (46% of the mean size) in rev-vdW-DF2, 0.50 (55%) in r²SCAN+rVV10, 0.35 (39%) in optB88-vdW and 0.16 (18%) in RPBE. On average rev-vdW-DF2 put the 7 from the gas 0.56 eV (77%) too low, the 5 splittings on the surface 0.29 eV (31%) too low and the 3 recombinations 0.28 eV (22%) too high. In rev-vdW-DF2, 29 differences between them of over 0.2 eV (0.87 on average) were 58% off, and 86% had the right sign. So rev-vdW-DF2 missed our pass mark (0.2 eV and 25%, with differences under 50% off and 85% right in sign). RPBE met it. Trends between faces are barely tested. No measured case had a halogen, a precursor or a large ligand, or was on Mo or a silicide.", "That check is of clean faces. Among spectators only two values were checked, water's binding among O on Ru and CO's barrier to burning among O on Rh (with 0.44 of a layer, against the measured 0.5), and the mean absolute error was 0.18 eV (20% of the mean size) in rev-vdW-DF2, 0.33 (37%) in r²SCAN+rVV10, 0.18 (21%) in optB88-vdW and 0.27 (30%) in RPBE. These are too few for a pass.", "A lower arrangement may exist. A fragment that is no step's reactant has seldom had such a start.", "Of 161 random states and tops on covered faces, a search twice as long from another seed found one lower by over 0.1 eV for 29 (18%), by 1.12 eV at most, and only a higher one for 25. It found one for 1 of the 2 that had none.", "In 14 random cases with no spin in the narrower cells, VASP's r²SCAN+rVV10 gave the saddles' heights over their two ends within 0.008 eV of this program's on average (1.0% of their mean size), and 0.04 eV at worst."], "outcome": "The top is a saddle that was converged on DFT's forces, with a negative curvature along its mode. DFT relaxations from its two sides gave the structures before and after it. Those could stop at 0.05 eV/Å, so either may be a shelf and no true minimum.", "top_above_the_reactants_eV": {"covered": {"rev-vdW-DF2": 0.32, "r²SCAN+rVV10": 0.39, "optB88-vdW": 0.36, "RPBE": 0.46, "range": "0.14 eV, 37% of their mean size (0.07 eV without RPBE)"}, "clean": {"rev-vdW-DF2": 0.09, "r²SCAN+rVV10": 0.17, "optB88-vdW": 0.07, "RPBE": 0.11}}, "top_above_the_free_molecule_eV": {"covered": {"rev-vdW-DF2": -0.55, "r²SCAN+rVV10": -0.75, "optB88-vdW": -0.47, "RPBE": 0.71, "range": "1.46 eV, 235% of their mean size (0.28 eV without RPBE)", "signs": "differ, but only by RPBE's"}, "clean": {"rev-vdW-DF2": -0.98, "r²SCAN+rVV10": -1.15, "optB88-vdW": -0.89, "RPBE": -0.4}}, "top_above_the_products_eV": {"covered": {"rev-vdW-DF2": 0.59, "r²SCAN+rVV10": 0.65, "optB88-vdW": 0.69, "RPBE": 0.69, "range": "0.10 eV, 15% of their mean size (0.10 eV without RPBE)"}, "clean": {"rev-vdW-DF2": 0.45, "r²SCAN+rVV10": 0.59, "optB88-vdW": 0.33, "RPBE": 0.37}}, "reaction_energy_eV": {"covered": {"rev-vdW-DF2": -0.27, "r²SCAN+rVV10": -0.26, "optB88-vdW": -0.33, "RPBE": -0.23, "range": "0.10 eV, 37% of their mean size (0.07 eV without RPBE)", "signs": "agree"}, "clean": {"rev-vdW-DF2": -0.36, "r²SCAN+rVV10": -0.41, "optB88-vdW": -0.27, "RPBE": -0.25}}, "rise_of_the_top_from_the_clean_face_eV": {"rev-vdW-DF2": 0.43, "r²SCAN+rVV10": 0.4, "optB88-vdW": 0.42, "RPBE": 1.11, "range": "0.71 eV, 120% of their mean size (0.03 eV without RPBE)", "signs": "agree"}, "entrance": "PET-MAD pressed the molecule through the layer onto the slab and lifted it off in several ways, and DFT relaxed only the highest point of the lowest one or two, with the height of its centre held and springs that keep its bonds from stretching far, which can raise it. A point whose layer then moved by over 0.8 Å is passed over, so the easiest way in may be lower. It lay 5.8 Å from the slab, and at -0.23 eV against the free molecule in rev-vdW-DF2. So no clear barrier over the gas was seen, but the potential may hide one further in. The layer moved by up to 0.3 Å in that relaxation, so a point further in may lie higher.", "rates": {"about": "By transition-state theory, at kT/h over the highest in free energy of the top and the two sides, with no tunnelling, diffusion or count of equivalent paths. Where two fragments meet, a constant is per site, and is to be multiplied by both coverages. The adsorbate's atoms vibrate harmonically on a rigid slab, with imaginary modes and those under 50 cm⁻¹ raised to that, which understates the entropy of what is loosely bound. They leave out the layer's own vibrations and the entropy of its arrangements.", "°C": [200, 300, 400], "forward": {"rev-vdW-DF2_zero_point_change_to_the_top_eV": -0.06, "rev-vdW-DF2_prefactor_over_the_top_at_300_°C_per_s": "1.2e+13", "log10_rate_constant_per_s": {"rev-vdW-DF2": [10.3, 10.8, 11.2], "r²SCAN+rVV10": [9.5, 10.2, 10.7], "optB88-vdW": [9.9, 10.5, 10.9], "RPBE": [8.8, 9.6, 10.2], "range": [1.5, 1.2, 1.0], "range_without_RPBE": [0.8, 0.6, 0.5]}}, "backward": {"rev-vdW-DF2_zero_point_change_to_the_top_eV": -0.03, "rev-vdW-DF2_prefactor_over_the_top_at_300_°C_per_s": "9.5e+12", "log10_rate_constant_per_s": {"rev-vdW-DF2": [6.9, 8.0, 8.8], "r²SCAN+rVV10": [6.3, 7.5, 8.3], "optB88-vdW": [5.9, 7.2, 8.1], "RPBE": [5.8, 7.1, 8.0], "range": [1.1, 0.9, 0.8], "range_without_RPBE": [1.0, 0.8, 0.7]}}, "from_the_gas": {"about": "Of an ideal gas that is trapped at every collision, and then either leaves or takes this step, on 15 sites a nm². It assumes a free way to where the path begins, which may be a ready hole in the layer, so the real chance may be orders of magnitude lower.", "collisions_per_site_and_s_at_10_Pa": [14000.0, 13000.0, 12000.0], "log10_chance_per_collision_if_the_way_in_is_free": {"rev-vdW-DF2": [0.0, 0.0, 0.0], "r²SCAN+rVV10": [0.0, 0.0, 0.0], "optB88-vdW": [0.0, -0.1, -0.2], "RPBE": [-10.9, -9.5, -8.4], "range": [10.9, 9.5, 8.4], "range_without_RPBE": [0.0, 0.1, 0.2]}}}, "in_rev-vdW-DF2": {"apart": {"SiH4*": "Si to 1 Co; H to 1 Co", "H*": "H to 1 Co", "SiH3*": "Si to 1 Co"}, "along_the_path": {"before": {"eV_against_the_top_on_the_structures_mesh": -0.12, "parting_Si1–H2_Å": 1.8, "bonded": "Si to 1 Co and 1 Si; H to 1 Co"}, "top": {"eV_against_the_top_on_the_structures_mesh": 0.0, "parting_Si1–H2_Å": 2.52, "bonded": "Si to 1 Co and 1 Si; H to 1 Co"}, "after": {"eV_against_the_top_on_the_structures_mesh": -0.03, "parting_Si1–H2_Å": 2.83, "bonded": "Si to 1 Co and 1 Si; H to 2 Co"}}, "at_the_top": {"bonds_to_the_slab_Å": {"Si1–Co(s)": [2.3], "Si1–Si(s)": [2.73], "H2–Co(s)": [1.51]}, "own_bonds_Å": {"Si1–H3": 1.52, "Si1–H4": 1.5, "Si1–H5": 1.52}, "bader_charge_e": -0.31, "bader_charges_e": {"Si1": 1.87, "H2": -0.2, "H3": -0.66, "H4": -0.66, "H5": -0.66}, "work_function_eV": {"the_layer_alone": 2.56, "with_it": 2.79}, "wavenumbers_cm-1": "341i 157 175 260 363 502 527 539 877 924 987 1863 1988 2008 2159", "to_the_nearest_spectators_Å": ["H2–H(l) 2.06", "H4–H(l) 2.31", "Si1–H(l) 2.70"], "structure_Å": "Si1 0.00 0.00 2.04; H2 -0.39 2.11 0.73; H3 0.05 1.05 3.14; H4 -1.19 -0.84 2.39; H5 1.09 -0.94 2.51; Si(s) 1.00 -1.19 -0.21; Co(s) -0.03 0.89 -0.09; H(l) 1.06 2.99 1.89; H(l) -2.05 -2.64 3.54; H(l) 2.35 0.83 3.07"}}, "notes": ["Some of the clean face's values are from a cell of another width.", "On the clean face, the saddle's mode hardly changes the reacting Si–H distance, so it's mainly another motion, such as a turn, a slide or an approach to the slab.", "In RPBE the reactant lies above the free molecule at this structure, so barriers and rates from that state mean little there."], "doubts": ["Some of these results are doubtful; see the notes after them."], "notes_on_the_results": {"doubts": ["On PET-MAD 7 of 56 starts of SiH4* broke up, so it may split where it reaches the slab, as most of those starts put it in a ready hole in the layer. Its state is only the lowest that stayed whole.", "On PET-MAD 7 of 32 starts of SiH4* on the clean face broke up, so it may split as it lands. Its state is only the lowest that stayed whole."]}, "run_times": ["a search for a fragment's layers with the learned potential PET-MAD (248 atoms): 10,028 s on 16 vCPUs (AMD EPYC).", "anneals by molecular dynamics, and relaxations with a learned potential, and not DFT (203 atoms): 44 s on one shared H100.", "relaxations with a learned potential, and not DFT (203 atoms): 2 s on one shared H100.", "rev-vdW-DF2 relaxation of a slab in our DFT code, 4 runs (203 atoms): 464 to 829 s each on 16 vCPUs (AMD EPYC).", "rev-vdW-DF2 single point on a slab in our DFT code, with a search for lower electronic states, 4 runs (203 to 208 atoms): 195 to 2,764 s each on 16 vCPUs (AMD EPYC, Intel Xeon).", "a search for a fragment's poses with the learned potential PET-MAD (133 atoms): 581 s on 16 vCPUs (AMD EPYC).", "a search for a step's saddles with the learned potential PET-MAD, 2 runs (133 to 208 atoms): 1,273 to 3,978 s each on 16 vCPUs (AMD EPYC, Intel Xeon).", "a search for a fragment's poses among spectators with the learned potential PET-MAD (208 atoms): 2,281 s on 16 vCPUs (AMD EPYC).", "rev-vdW-DF2 search for a saddle and its ends in our DFT code, with the learned potential PET-MAD choosing the steps (208 atoms): 1,120 s on 16 vCPUs (AMD EPYC).", "r²SCAN+rVV10 single point on a slab in our DFT code, with a search for lower electronic states, 2 runs (203 to 208 atoms): 313 to 494 s each on 16 vCPUs (AMD EPYC, Intel Xeon).", "optB88-vdW single point on a slab in our DFT code, with a search for lower electronic states, 2 runs (203 to 208 atoms): 51 to 55 s each on 16 vCPUs (AMD EPYC).", "RPBE single point on a slab in our DFT code, with a search for lower electronic states, 2 runs (203 to 208 atoms): 40 to 47 s each on 16 vCPUs (AMD EPYC).", "rev-vdW-DF2 force constants of an adsorbate by finite differences in our DFT code (208 atoms): 670 s on 16 vCPUs (AMD EPYC)."]}